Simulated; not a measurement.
{"formula": "Sr4Zr4O11", "space_group": "Pm", "property": "piezoelectric response", "method": {"name": "r²SCAN, from the Berry phases and stresses of strained cells, the Born charges and the vibrations at Γ, at 0 K", "program": "dft", "known_error": "In our tests of r²SCAN on three crystals like wurtzite, d₃₃ was 2 to 20% from the measured one, and a soft crystal's coefficients, or those whose electrons' and atoms' parts largely cancel, can be much further off."}, "notes": ["The coefficients are the independent ones of one domain, in Voigt's notation, with x along a and y in the plane of a and b. e is for a held strain, and d for a free crystal."], "caution": "The crystal's structure or ground state is in some doubt; see the notes after the results.", "values": {"largest_longitudinal_e_C_per_m2": 1.68, "largest_longitudinal_d_pC_per_N": 7.2, "largest_shear_d_pC_per_N": 10.0, "size_of_hydrostatic_d_pC_per_N": 4.3, "largest_longitudinal_g_mV_m_per_N": 18.2, "largest_thickness_coupling_k2_percent": 2.7, "largest_shear_thickness_coupling_k2_percent": 2.0, "largest_clamped_film_e31f_C_per_m2": 0.7, "largest_harvesting_figure_GPa": 1.1, "e_C_per_m2": {"e11": -1.17, "e12": 0.01, "e13": -0.52, "e15": -0.03, "e24": 0.29, "e26": -0.14, "e31": 0.37, "e32": -0.08, "e33": 1.04, "e35": -0.79}, "d_pC_per_N": {"d11": -5.0, "d12": 2.3, "d13": -0.8, "d15": -0.2, "d24": 3.7, "d26": -1.8, "d31": 0.4, "d32": -2.4, "d33": 4.6, "d35": -8.8}, "elastic_constants_GPa": {"C11": 257, "C12": 85.4, "C13": 101, "C22": 213, "C23": 80.2, "C33": 266, "C44": 79.5, "C55": 92.3, "C66": 75.2, "C15": -0.7, "C25": -3.5, "C35": 3.7, "C46": -0.3}}, "structure": {"cell": {"a": 5.8, "b": 8.219, "c": 5.841, "beta": 90.09}, "sites": [["Sr", "1a", 0, 0, 0], ["Sr", "1a", 0.4911, 0, 0.5046], ["Sr", "1b", 0.4974, 0.5, 0.4575], ["Sr", "1b", 0.9775, 0.5, 0.942], ["Zr", "2c", 0.4949, 0.2492, 0.9752], ["Zr", "2c", 0.9938, 0.2507, 0.4728], ["O", "1a", 0.5713, 0, 0.9492], ["O", "1a", 0.9277, 0, 0.4508], ["O", "1b", 0.0622, 0.5, 0.492], ["O", "2c", 0.2116, 0.2134, 0.7583], ["O", "2c", 0.2835, 0.2164, 0.2567], ["O", "2c", 0.7112, 0.2834, 0.6877], ["O", "2c", 0.7797, 0.2866, 0.1867]], "relaxed_in": "r²SCAN", "starting_structure": "a calculated one from the Open Quantum Materials Database"}, "ground_state": {"method": "r²SCAN", "program": "dft", "energy_above_hull_meV_per_atom": 57, "magnetic_order": "none"}, "notes_on_the_results": {"notes": ["The longitudinal e is largest in size along (x, y, z) = (−0.56, 0.00, 0.83), at +1.68 C/m². Of that, 0.00 comes from the electrons with the atoms held, and +1.68 from the atoms' shifts.", "A plate's most nearly longitudinal thickness vibration has a coupling k² of up to 2.7%, with the plate's normal along (x, y, z) = (−0.58, 0.00, 0.82). Along it, the static permittivity with the cell held is 43.3, and the stiffness against stretching is 269 GPa. A shear thickness vibration's k² is up to 2.0%, with the normal along (x, y, z) = (0.23, 0.00, 0.97). Its motion is along (x, y, z) = (0.97, 0.00, −0.26), with an e of 0.88 C/m² in size and a stiffness at zero field of 88.0 GPa. The static permittivity along that normal is 50.2.", "In a film that its substrate holds in the plane, the transverse coefficient e₃₁,f, which is the charge on its faces for a stretch in the plane, is up to 0.70 C/m² in size, with the film's normal along (x, y, z) = (0.70, 0.00, 0.71). With that normal, e₃₁,f is +0.70 C/m² for a stretch along (x, y, z) = (0.71, 0.00, −0.70), against +0.16 for one across that. Of the +0.70, +0.02 comes from the electrons with the atoms held, and +0.68 from the atoms' shifts. The harvesting figure e₃₁,f²/ε is up to 1.1 GPa, with the normal along (x, y, z) = (0.70, 0.00, 0.71), where the film's relative permittivity is 51.7.", "In size, the largest longitudinal d is 7.2 pC/N, along (x, y, z) = (−0.52, 0.00, 0.86). The largest voltage coefficient g of a plate with electrodes on its faces, which is d over the free crystal's permittivity, both along its normal, is 18.2 mV m/N, along (x, y, z) = (−0.57, 0.00, 0.82). The largest shear coefficient of any cut is 10.0 pC/N in size, with the field along (x, y, z) = (0.26, 0.00, 0.97), and the shear in a plane that contains the field. The hydrostatic coefficient, which is the polarisation that an equal pressure on all sides gives, is 4.3 pC/N in size.", "The remaining notes are on the crystal's structure and ground state.", "In r²SCAN, a gap as narrow as this crystal's is often half the real one, or less."]}, "run_times": {"this_property": ["r²SCAN DFPT Γ-point phonons, permittivity and Born charges with their ground state (19 atoms, 150 k-points, further k-points of its own for the field's response): 6.3 min on 16 vCPUs (AMD EPYC).", "r²SCAN single point with Berry-phase polarisation, 9 runs (19 atoms, 384 k-points): 89 s to 4.7 min each on 16 vCPUs, summing to 21 min.", "Together these used 7.2 vCPU-hours."]}}